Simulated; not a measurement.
{"formula": "CePd2Ga2", "space_group": "P4/nmm", "property": "a calculation that gave no result", "of": {"calculation": "magnetocrystalline anisotropy", "settings": {"functional": "r2SCAN", "self-consistent": false}}, "method": {"name": "magnetocrystalline anisotropy, for the crystal as relaxed in r²SCAN", "program": "dft"}, "notes": ["The remaining notes are on the crystal's structure and ground state.", "r²SCAN leaves the 4f electron of trivalent Ce at the Fermi level, which can make an insulator a metal. A partly filled 4f shell has several states in r²SCAN, and a calculation can end in one that is up to 0.1 eV per atom above the lowest.", "r²SCAN can give a metal moments that are too large, or that the real one lacks, and can choose the wrong order."], "caution": "The crystal's structure or ground state is in some doubt; see the notes after the results.", "structure": {"origin_choice": 2, "cell": {"a": 4.349, "c": 10.18}, "sites": [["Ce", "2c", 0.25, 0.25, 0.2525], ["Pd", "2a", 0.75, 0.25, 0], ["Pd", "2c", 0.25, 0.25, 0.63], ["Ga", "2b", 0.75, 0.25, 0.5], ["Ga", "2c", 0.25, 0.25, 0.8742]], "relaxed_in": "r²SCAN", "starting_structure": "a calculated one from the Materials Project"}, "ground_state": {"method": "r²SCAN", "program": "dft", "energy_above_hull_meV_per_atom": 7, "magnetic_order": "antiferromagnetic", "kind_of_order_is_decided_in_this_method": false}, "notes_on_the_results": {"notes": ["The anisotropy is not settled, since the spins' response to spin–orbit coupling could not be solved.", "The remaining notes are on the crystal's structure and ground state.", "The crystal lies 7 meV per atom above another structure of this formula, one from the Materials Project in space group P4/nmm, which starts out like this one and relaxes to a lower minimum.", "The magnetic order is undecided, since the lowest states are too close to rank with confidence."]}, "run_times": {"this_calculation": ["r²SCAN single point with force-theorem magnetic anisotropy, stopped by an error (20 atoms, 98 k-points, spin-polarised): 1.7 min on 16 vCPUs (AMD EPYC)."]}}